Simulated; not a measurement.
{"formula": "Cs2U3Po2O14", "space_group": "P-1", "property": "relaxed structure and formation energy", "method": {"name": "r²SCAN", "program": "dft", "known_error": "On compounds of Pa to Cm in our tests, with or without rVV10, it missed over 50 measured formation enthalpies by 0.07 to 0.08 eV per atom and 147 volumes by 2.2% on average."}, "notes": ["DFT took every step of the relaxation. No distortion of lower symmetry was looked for, except any that an order of spins or orbitals brings, so the crystal may be unstable against one.", "The values with spin–orbit coupling rest on a further run, with no atom moved. All the others leave it out. With Pa to Cm we haven't tested the coupling's effect on the formation energy against measurement, and it can differ much between functionals and between programs.", "The hull is built from a list of measured and predicted phases of these elements, in the same method. Most of those were relaxed by a learned potential and then loosely by DFT, which in a few left the potential's cell as it was.", "In our tests the cohesive energies of Th to Cm missed by up to 1 eV per atom.", "Without spin–orbit coupling, which lowers free atoms of Tl, Pb, Bi and Po, the cohesive energy is too high.", "The density takes Po's mass number as 209.", "A label such as U1 counts that element's sites, in the structure's order.", "Our list of phases has no other structure of this formula, so none was compared.", "Nearly all the compounds of Po from which the hull is built are copies of like elements' compounds, so a missing competing phase is likelier than usual.", "Where empty 5f levels set the gap, that in r²SCAN can be far narrower than a hybrid functional's, and we haven't tested it against measurement.", "With spin–orbit coupling a gap in r²SCAN is usually too narrow, so it needn't be nearer the real one than the gap without."], "structure": {"cell": {"a": 7.004, "b": 7.588, "c": 8.393, "alpha": 110.01, "beta": 102.16, "gamma": 96.46}, "sites": [["Cs", "2i", 0.3009, 0.6206, 0.171], ["U", "1a", 0, 0, 0], ["U", "2i", 0.3925, 0.8337, 0.7598], ["Po", "2i", 0.1642, 0.3332, 0.5014], ["O", "2i", 0.0391, 0.2141, 0.9479], ["O", "2i", 0.0338, 0.8182, 0.7312], ["O", "2i", 0.174, 0.5905, 0.4822], ["O", "2i", 0.3234, 0.9924, 0.0296], ["O", "2i", 0.3838, 0.2692, 0.386], ["O", "2i", 0.3708, 0.0258, 0.6776], ["O", "2i", 0.3829, 0.6182, 0.8182]], "relaxed_in": "r²SCAN", "before_relaxation": {"source": "a guess, made by putting other elements into another crystal's structure, with its cell estimated from like compounds, by learned potentials and a fit to DFT's volumes", "space_group": "P-1", "cell": {"a": 6.96, "b": 7.722, "c": 8.657, "alpha": 111.31, "beta": 100.23, "gamma": 98.27}, "sites": [["Cs", "2i", 0.2989, 0.6307, 0.1835], ["U", "1a", 0, 0, 0], ["U", "2i", 0.3996, 0.8212, 0.7726], ["Po", "2i", 0.1504, 0.3254, 0.4688], ["O", "2i", 0.0352, 0.1911, 0.9255], ["O", "2i", 0.0347, 0.777, 0.7449], ["O", "2i", 0.199, 0.5806, 0.4993], ["O", "2i", 0.3193, 0.9957, 0.024], ["O", "2i", 0.3578, 0.2608, 0.3674], ["O", "2i", 0.3798, 0.0033, 0.691], ["O", "2i", 0.3979, 0.6214, 0.8375]]}}, "values": {"formation_energy_eV_per_atom": -2.515, "energy_above_hull_meV_per_atom": 20, "cohesive_energy_eV_per_atom": 5.46, "band_gap_eV": 2.28, "gap_is_direct": true, "least_direct_gap_eV": 2.28, "density_g_per_cm3": 6.71, "volume_Å3_per_atom": 19.11, "magnetic_order": "none", "formation_energy_with_spin_orbit_eV_per_atom": -2.482, "band_gap_with_spin_orbit_eV": 1.9, "least_direct_gap_with_spin_orbit_eV": 1.91, "dimensions_of_bonding": 3, "is_polar": false, "nearest_neighbours_Å": {"U–O": 1.82, "Po–O": 2.0, "Cs–O": 2.96}, "neighbours": {"Cs": "7 O at 2.96 to 3.42 Å [2 more O at 3.66 to 3.73 Å]", "U1": "6 O (2 at 1.83, 2 at 2.24 and 2 at 2.28 Å, the nearest two 180° apart) [UO₆ octahedron, uneven bonds, angles 72 to 108°]", "U2": "7 O (2 at 1.82 to 1.86 and 5 at 2.23 to 2.47 Å, the nearest two 172° apart) [distorted UO₇ pentagonal bipyramid]", "Po": "5 O (3 at 2.00 to 2.01 and 2 at 2.52 to 2.77 Å)", "O1": "1 U at 1.83 Å and 2 Cs at 2.96 and 3.12 Å", "O2": "1 Po at 2.00 Å and 2 U at 2.28 and 2.46 Å", "O3": "2 Po at 2.01 and 2.52 Å, 1 U at 2.47 Å and 1 Cs at 3.00 Å", "O4": "3 U (1 at 2.24, 1 at 2.27 and 1 at 2.35 Å) and 1 Cs at 3.42 Å", "O5": "1 Po at 2.00 Å and 1 U at 2.23 Å", "O6": "1 U at 1.82 Å and 1 Cs at 3.02 Å", "O7": "1 U at 1.86 Å, 1 Po at 2.77 Å and 2 Cs at 3.02 and 3.13 Å"}, "shortest_distances_of_other_pairs_Å": {"Po–Po": 3.61, "U–Po": 3.64, "U–U": 3.81}, "lowest_mixture_of_other_formulas": [{"formula": "Cs4U5O17", "space_group": "Pbcn", "share_of_atoms": 0.619, "formation_energy_eV_per_atom": -3.082}, {"formula": "UPo3O9", "space_group": "Pa-3", "share_of_atoms": 0.309, "formation_energy_eV_per_atom": -1.775, "structure_is_by_analogy": true}, {"formula": "PoO2", "space_group": "Pbca", "share_of_atoms": 0.071, "formation_energy_eV_per_atom": -1.09, "structure_is_by_analogy": true}], "energy_above_that_mixture_meV_per_atom": 20}, "notes_on_the_results": {"notes": ["Through its 6 O, U1 shares edges with 2 U, and corners with 2 U (U–O–U 134°) and 2 Po. Through its 7 O, U2 shares edges with 2 U and 2 Po, and corners with 1 U and 1 Po. Through its 5 O, Po shares edges with 2 U and 1 Po, and corners with 2 U. That count leaves out Cs.", "The formation energy is relative to bcc Cs, α-U, simple cubic Po and O₂ molecules.", "The PoO₂ in the mixture lies 73 meV per atom below a measured form, which is in space group Fm-3m (COD 1534201).", "Polonium and uranium have no stable isotopes, so this crystal is radioactive.", "No moments survive from a start with parallel spins.", "The band gap is direct, at Γ. The conduction bands are as low at the zone-boundary point k = (0, 0.5, −0.5), to within 0.01 eV. Here k is in the reciprocal axes of the conventional cell."]}, "run_times": {"relaxation_and_ground_state": ["r²SCAN single point, 2 runs (21 atoms): 38 s (36 k-points, spin-polarised) and 66 s (120 k-points) on 16 vCPUs (Intel Xeon).", "r²SCAN single point (21 atoms, 18 k-points): 46 s on 4 vCPUs (Intel Xeon).", "r²SCAN relaxation (21 atoms, 36 k-points, 19 steps): 4.3 min on 16 vCPUs (Intel Xeon).", "r²SCAN single point with band energies, 2 runs (21 atoms, 36 k-points): 22 s (bands at 29 k-points) and 62 s (bands at 124 k-points) on 16 vCPUs (Intel Xeon).", "r²SCAN+SOC single point with band energies, 2 runs (21 atoms, 18 k-points): 74 s (bands at 13 k-points) and 33 min (with a search for the band edges over many further k-points) on 16 vCPUs.", "Together these used 11 vCPU-hours."]}}